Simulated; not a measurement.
{"series": "Selective deposition: each inhibitor on Si₀.₅Ge₀.₅(100), with OH on each dimer's Si and H on its Ge, on alternate sides of the row", "what_changes": "the inhibitor", "about": "These values are gathered from the members' own records, and the series may have further members that aren't given here. A pair of members is compared in the methods that have both. The methods disagree on it if two put it in opposite orders, each by more than any stated margin, and it's otherwise too close to tell if one is within that margin. Signs are counted likewise. A percentage is null where the mean size is within the margin. Agreement between methods doesn't show that they're right.", "quantities": [{"quantity": "the whole molecule's adsorption energy, in eV", "methods_and_checks": ["Plane-wave PAW DFT on slabs in the DFT code. Learned potentials proposed the structures, r²SCAN+rVV10 converged them, and any other method is a single point on those. Energies have no zero-point terms. The fastest of the searched reactions is taken for each member, by transition-state theory at 250 °C and 10 Pa, so its sort can change along the series. No rate can exceed the gas's collisions with a site. A star marks what is bound to the surface, and an amorphous face is one small patch, whose sites may not be typical. A product can fall back until its by-product leaves, or until a further step uses it up, which is assumed to take a second. An H atom that splits off an arriving molecule on a metal is assumed not to return. This method's transition states missed our check against measurements: r²SCAN+rVV10 put 18 of 19, mostly of small molecules on silicon and metals, lower against the gas than experiments do, and was off by 0.38 eV on average (76% of their mean size, or 3.7 decades in a rate at 250 °C), and rev-vdW-DF2 by 0.30 eV (59%). A second check judged r²SCAN+rVV10's mean errors by pass marks that we fixed beforehand. Its measurements are mostly of small molecules, and its desorptions mostly of weakly bound ones, near 200 K. The 55 free-energy barriers to desorption from metals were 22% off, mostly too high, which passes, but is no better than guessing one value for all (rev-vdW-DF2 was 30% off, mostly too low, and misses). Without Au and Ag r²SCAN+rVV10's error is 32%, which would miss. The 31 on bare oxides and graphite were 18% off, which passes (rev-vdW-DF2 was 29% off, and misses). The 20 prefactors of desorption were 1.5 decades off, mostly too high, which only just passes, but is no better than guessing one value for all. The 16 free-energy barriers to a first reaction on metals were 26% off, mostly too low, which misses (rev-vdW-DF2 was 26% off, mostly too low, and misses). The 14 free-energy barriers to a layer's decomposition on metals were 51% off, mostly too high, which misses, and is no better than guessing one value for all (rev-vdW-DF2 was 50% off, and misses). The worst was four times too high, in a perfect layer that left its fragments no free site, and 3 more layers gave no value. The 10 chances that a precursor reacts at a collision were 4.2 decades off, too high in 8, which misses, and is no better than guessing one value for all (rev-vdW-DF2 was 4.0 decades off, too high in 8, and misses). About half of those references are our estimates from the dose that saturates a face, whereas the calculation is for its best site. The 12 chances that H₂ or CH₄ reacts at a collision with a metal were 1.6 decades off, too high in 12, which passes (rev-vdW-DF2 was 1.0 decades off, too high in 10, and passes). The 43 full layers' densities were 27% off, which misses. On metals the outcome was right for 42 of 43 molecules that react on heating, and 18 of 27 that leave whole, which misses. Another 5 of its slowest cases hadn't ended. No rate was checked for a precursor of Mo, Ru or Hf, on a native oxide, or for any precursor on a layer. These are calculated steps on ideal slabs, and no forecast of whether or where a film grows, even where the methods agree. A rule that we built on such steps called 22 of 50 published cases of selective deposition rightly (44%), where always saying “no selectivity” gets 25."], "members": [{"member": "BuSH [butanethiol]", "r²SCAN+rVV10": -0.68, "rev-vdW-DF2": -0.64, "optB88-vdW": -0.77, "HSE06-D3(BJ)": -0.74, "ωB97M-V": -0.66}, {"member": "SiMe₃(NMe₂) [(dimethylamino)trimethylsilane]", "r²SCAN+rVV10": -0.86, "rev-vdW-DF2": -0.83, "optB88-vdW": -0.99, "HSE06-D3(BJ)": -0.9, "ωB97M-V": -0.83}, {"member": "aniline", "r²SCAN+rVV10": -0.76, "rev-vdW-DF2": -0.72, "optB88-vdW": -0.86, "HSE06-D3(BJ)": -0.83, "ωB97M-V": -0.79}], "agreement": {"margin": 0.03, "all methods": {"on_each_member's_sign": {"agree": 3, "disagree": 0}, "on_each_pair's_order": {"agree": 3, "disagree": 0}}, "rev-vdW-DF2 against r²SCAN+rVV10": {"on_each_member's_sign": {"agree": 3, "disagree": 0}, "on_each_pair's_order": {"agree": 3, "disagree": 0}, "mean_difference": 0.0367, "mean_absolute_difference_as_percent_of_the_mean_size": 4.8, "mean_absolute_difference_in_changes_between_members_as_percent_of_their_mean_size": 5.6}, "optB88-vdW against r²SCAN+rVV10": {"on_each_member's_sign": {"agree": 3, "disagree": 0}, "on_each_pair's_order": {"agree": 3, "disagree": 0}, "mean_difference": -0.107, "mean_absolute_difference_as_percent_of_the_mean_size": 13.9, "mean_absolute_difference_in_changes_between_members_as_percent_of_their_mean_size": 22.2}, "HSE06-D3(BJ) against r²SCAN+rVV10": {"on_each_member's_sign": {"agree": 3, "disagree": 0}, "on_each_pair's_order": {"agree": 3, "disagree": 0}, "mean_difference": -0.0567, "mean_absolute_difference_as_percent_of_the_mean_size": 7.4, "mean_absolute_difference_in_changes_between_members_as_percent_of_their_mean_size": 16.7}, "ωB97M-V against r²SCAN+rVV10": {"on_each_member's_sign": {"agree": 3, "disagree": 0}, "on_each_pair's_order": {"agree": 3, "disagree": 0}, "mean_difference": 0.00667, "mean_absolute_difference_as_percent_of_the_mean_size": 3.5, "mean_absolute_difference_in_changes_between_members_as_percent_of_their_mean_size": 33.3}}}, {"quantity": "the energy of the fastest reaction's top, from the reactants, in eV", "methods_and_checks": ["Plane-wave PAW DFT on slabs in the DFT code. Learned potentials proposed the structures, r²SCAN+rVV10 converged them, and any other method is a single point on those. Energies have no zero-point terms. The fastest of the searched reactions is taken for each member, by transition-state theory at 250 °C and 10 Pa, so its sort can change along the series. No rate can exceed the gas's collisions with a site. A star marks what is bound to the surface, and an amorphous face is one small patch, whose sites may not be typical. A product can fall back until its by-product leaves, or until a further step uses it up, which is assumed to take a second. An H atom that splits off an arriving molecule on a metal is assumed not to return. This method's transition states missed our check against measurements: r²SCAN+rVV10 put 18 of 19, mostly of small molecules on silicon and metals, lower against the gas than experiments do, and was off by 0.38 eV on average (76% of their mean size, or 3.7 decades in a rate at 250 °C), and rev-vdW-DF2 by 0.30 eV (59%). A second check judged r²SCAN+rVV10's mean errors by pass marks that we fixed beforehand. Its measurements are mostly of small molecules, and its desorptions mostly of weakly bound ones, near 200 K. The 55 free-energy barriers to desorption from metals were 22% off, mostly too high, which passes, but is no better than guessing one value for all (rev-vdW-DF2 was 30% off, mostly too low, and misses). Without Au and Ag r²SCAN+rVV10's error is 32%, which would miss. The 31 on bare oxides and graphite were 18% off, which passes (rev-vdW-DF2 was 29% off, and misses). The 20 prefactors of desorption were 1.5 decades off, mostly too high, which only just passes, but is no better than guessing one value for all. The 16 free-energy barriers to a first reaction on metals were 26% off, mostly too low, which misses (rev-vdW-DF2 was 26% off, mostly too low, and misses). The 14 free-energy barriers to a layer's decomposition on metals were 51% off, mostly too high, which misses, and is no better than guessing one value for all (rev-vdW-DF2 was 50% off, and misses). The worst was four times too high, in a perfect layer that left its fragments no free site, and 3 more layers gave no value. The 10 chances that a precursor reacts at a collision were 4.2 decades off, too high in 8, which misses, and is no better than guessing one value for all (rev-vdW-DF2 was 4.0 decades off, too high in 8, and misses). About half of those references are our estimates from the dose that saturates a face, whereas the calculation is for its best site. The 12 chances that H₂ or CH₄ reacts at a collision with a metal were 1.6 decades off, too high in 12, which passes (rev-vdW-DF2 was 1.0 decades off, too high in 10, and passes). The 43 full layers' densities were 27% off, which misses. On metals the outcome was right for 42 of 43 molecules that react on heating, and 18 of 27 that leave whole, which misses. Another 5 of its slowest cases hadn't ended. No rate was checked for a precursor of Mo, Ru or Hf, on a native oxide, or for any precursor on a layer. These are calculated steps on ideal slabs, and no forecast of whether or where a film grows, even where the methods agree. A rule that we built on such steps called 22 of 50 published cases of selective deposition rightly (44%), where always saying “no selectivity” gets 25."], "members": [{"member": "BuSH [butanethiol]", "note": "BuSH → SBu* + H*, by S–H scission, opening one of the face's Si–Ge bonds.", "r²SCAN+rVV10": 0.56, "rev-vdW-DF2": 0.5, "optB88-vdW": 0.37, "HSE06-D3(BJ)": 0.52, "ωB97M-V": 0.66}, {"member": "SiMe₃(NMe₂) [(dimethylamino)trimethylsilane]", "note": "O–H* + SiMe₃(NMe₂) → O–SiMe₃* + HNMe₂.", "r²SCAN+rVV10": -0.38, "rev-vdW-DF2": -0.35, "optB88-vdW": -0.53, "HSE06-D3(BJ)": -0.37, "ωB97M-V": -0.37}, {"member": "aniline", "note": "aniline → NHPh* + H*, by N–H scission, opening one of the face's Si–Ge bonds. A stretch of its way has no located saddle, and a higher one may lie there.", "r²SCAN+rVV10": 0.19, "rev-vdW-DF2": 0.19, "optB88-vdW": 0.06, "HSE06-D3(BJ)": 0.12, "ωB97M-V": 0.11}], "agreement": {"margin": 0.03, "all methods": {"on_each_member's_sign": {"agree": 3, "disagree": 0}, "on_each_pair's_order": {"agree": 3, "disagree": 0}}, "rev-vdW-DF2 against r²SCAN+rVV10": {"on_each_member's_sign": {"agree": 3, "disagree": 0}, "on_each_pair's_order": {"agree": 3, "disagree": 0}, "mean_difference": -0.01, "mean_absolute_difference_as_percent_of_the_mean_size": 8.0, "mean_absolute_difference_in_changes_between_members_as_percent_of_their_mean_size": 9.6}, "optB88-vdW against r²SCAN+rVV10": {"on_each_member's_sign": {"agree": 3, "disagree": 0}, "on_each_pair's_order": {"agree": 3, "disagree": 0}, "mean_difference": -0.157, "mean_absolute_difference_as_percent_of_the_mean_size": 41.6, "mean_absolute_difference_in_changes_between_members_as_percent_of_their_mean_size": 6.4}, "HSE06-D3(BJ) against r²SCAN+rVV10": {"on_each_member's_sign": {"agree": 3, "disagree": 0}, "on_each_pair's_order": {"agree": 3, "disagree": 0}, "mean_difference": -0.0333, "mean_absolute_difference_as_percent_of_the_mean_size": 10.6, "mean_absolute_difference_in_changes_between_members_as_percent_of_their_mean_size": 8.5}, "ωB97M-V against r²SCAN+rVV10": {"on_each_member's_sign": {"agree": 3, "disagree": 0}, "on_each_pair's_order": {"agree": 3, "disagree": 0}, "mean_difference": 0.01, "mean_absolute_difference_as_percent_of_the_mean_size": 16.8, "mean_absolute_difference_in_changes_between_members_as_percent_of_their_mean_size": 19.1}}}, {"quantity": "the fastest reaction's barrier from the bound molecule, in eV", "methods_and_checks": ["Plane-wave PAW DFT on slabs in the DFT code. Learned potentials proposed the structures, r²SCAN+rVV10 converged them, and any other method is a single point on those. Energies have no zero-point terms. The fastest of the searched reactions is taken for each member, by transition-state theory at 250 °C and 10 Pa, so its sort can change along the series. No rate can exceed the gas's collisions with a site. A star marks what is bound to the surface, and an amorphous face is one small patch, whose sites may not be typical. A product can fall back until its by-product leaves, or until a further step uses it up, which is assumed to take a second. An H atom that splits off an arriving molecule on a metal is assumed not to return. This method's transition states missed our check against measurements: r²SCAN+rVV10 put 18 of 19, mostly of small molecules on silicon and metals, lower against the gas than experiments do, and was off by 0.38 eV on average (76% of their mean size, or 3.7 decades in a rate at 250 °C), and rev-vdW-DF2 by 0.30 eV (59%). A second check judged r²SCAN+rVV10's mean errors by pass marks that we fixed beforehand. Its measurements are mostly of small molecules, and its desorptions mostly of weakly bound ones, near 200 K. The 55 free-energy barriers to desorption from metals were 22% off, mostly too high, which passes, but is no better than guessing one value for all (rev-vdW-DF2 was 30% off, mostly too low, and misses). Without Au and Ag r²SCAN+rVV10's error is 32%, which would miss. The 31 on bare oxides and graphite were 18% off, which passes (rev-vdW-DF2 was 29% off, and misses). The 20 prefactors of desorption were 1.5 decades off, mostly too high, which only just passes, but is no better than guessing one value for all. The 16 free-energy barriers to a first reaction on metals were 26% off, mostly too low, which misses (rev-vdW-DF2 was 26% off, mostly too low, and misses). The 14 free-energy barriers to a layer's decomposition on metals were 51% off, mostly too high, which misses, and is no better than guessing one value for all (rev-vdW-DF2 was 50% off, and misses). The worst was four times too high, in a perfect layer that left its fragments no free site, and 3 more layers gave no value. The 10 chances that a precursor reacts at a collision were 4.2 decades off, too high in 8, which misses, and is no better than guessing one value for all (rev-vdW-DF2 was 4.0 decades off, too high in 8, and misses). About half of those references are our estimates from the dose that saturates a face, whereas the calculation is for its best site. The 12 chances that H₂ or CH₄ reacts at a collision with a metal were 1.6 decades off, too high in 12, which passes (rev-vdW-DF2 was 1.0 decades off, too high in 10, and passes). The 43 full layers' densities were 27% off, which misses. On metals the outcome was right for 42 of 43 molecules that react on heating, and 18 of 27 that leave whole, which misses. Another 5 of its slowest cases hadn't ended. No rate was checked for a precursor of Mo, Ru or Hf, on a native oxide, or for any precursor on a layer. These are calculated steps on ideal slabs, and no forecast of whether or where a film grows, even where the methods agree. A rule that we built on such steps called 22 of 50 published cases of selective deposition rightly (44%), where always saying “no selectivity” gets 25."], "members": [{"member": "BuSH [butanethiol]", "note": "BuSH → SBu* + H*, by S–H scission, opening one of the face's Si–Ge bonds.", "r²SCAN+rVV10": 1.24, "rev-vdW-DF2": 1.14, "optB88-vdW": 1.14, "HSE06-D3(BJ)": 1.26, "ωB97M-V": 1.33}, {"member": "SiMe₃(NMe₂) [(dimethylamino)trimethylsilane]", "note": "O–H* + SiMe₃(NMe₂) → O–SiMe₃* + HNMe₂.", "r²SCAN+rVV10": 0.49, "rev-vdW-DF2": 0.48, "optB88-vdW": 0.46, "HSE06-D3(BJ)": 0.53, "ωB97M-V": 0.46}, {"member": "aniline", "note": "aniline → NHPh* + H*, by N–H scission, opening one of the face's Si–Ge bonds. A stretch of its way has no located saddle, and a higher one may lie there.", "r²SCAN+rVV10": 0.95, "rev-vdW-DF2": 0.92, "optB88-vdW": 0.91, "HSE06-D3(BJ)": 0.95, "ωB97M-V": 0.9}], "agreement": {"margin": 0.03, "all methods": {"on_each_member's_sign": {"agree": 3, "disagree": 0}, "on_each_pair's_order": {"agree": 3, "disagree": 0}}, "rev-vdW-DF2 against r²SCAN+rVV10": {"on_each_member's_sign": {"agree": 3, "disagree": 0}, "on_each_pair's_order": {"agree": 3, "disagree": 0}, "mean_difference": -0.0467, "mean_absolute_difference_as_percent_of_the_mean_size": 5.2, "mean_absolute_difference_in_changes_between_members_as_percent_of_their_mean_size": 12.0}, "optB88-vdW against r²SCAN+rVV10": {"on_each_member's_sign": {"agree": 3, "disagree": 0}, "on_each_pair's_order": {"agree": 3, "disagree": 0}, "mean_difference": -0.0567, "mean_absolute_difference_as_percent_of_the_mean_size": 6.3, "mean_absolute_difference_in_changes_between_members_as_percent_of_their_mean_size": 9.3}, "HSE06-D3(BJ) against r²SCAN+rVV10": {"on_each_member's_sign": {"agree": 3, "disagree": 0}, "on_each_pair's_order": {"agree": 3, "disagree": 0}, "mean_difference": 0.02, "mean_absolute_difference_as_percent_of_the_mean_size": 2.2, "mean_absolute_difference_in_changes_between_members_as_percent_of_their_mean_size": 5.3}, "ωB97M-V against r²SCAN+rVV10": {"on_each_member's_sign": {"agree": 3, "disagree": 0}, "on_each_pair's_order": {"agree": 3, "disagree": 0}, "mean_difference": 0.00333, "mean_absolute_difference_as_percent_of_the_mean_size": 6.3, "mean_absolute_difference_in_changes_between_members_as_percent_of_their_mean_size": 18.7}}}, {"quantity": "the fastest reaction's effective free-energy barrier G at 250 °C and 10 Pa, in eV, such that its rate for a site is (kT/h) exp(−G/kT)", "methods_and_checks": ["Plane-wave PAW DFT on slabs in the DFT code. Learned potentials proposed the structures, r²SCAN+rVV10 converged them, and any other method is a single point on those. Energies have no zero-point terms. The fastest of the searched reactions is taken for each member, by transition-state theory at 250 °C and 10 Pa, so its sort can change along the series. No rate can exceed the gas's collisions with a site. A star marks what is bound to the surface, and an amorphous face is one small patch, whose sites may not be typical. A product can fall back until its by-product leaves, or until a further step uses it up, which is assumed to take a second. An H atom that splits off an arriving molecule on a metal is assumed not to return. This method's transition states missed our check against measurements: r²SCAN+rVV10 put 18 of 19, mostly of small molecules on silicon and metals, lower against the gas than experiments do, and was off by 0.38 eV on average (76% of their mean size, or 3.7 decades in a rate at 250 °C), and rev-vdW-DF2 by 0.30 eV (59%). A second check judged r²SCAN+rVV10's mean errors by pass marks that we fixed beforehand. Its measurements are mostly of small molecules, and its desorptions mostly of weakly bound ones, near 200 K. The 55 free-energy barriers to desorption from metals were 22% off, mostly too high, which passes, but is no better than guessing one value for all (rev-vdW-DF2 was 30% off, mostly too low, and misses). Without Au and Ag r²SCAN+rVV10's error is 32%, which would miss. The 31 on bare oxides and graphite were 18% off, which passes (rev-vdW-DF2 was 29% off, and misses). The 20 prefactors of desorption were 1.5 decades off, mostly too high, which only just passes, but is no better than guessing one value for all. The 16 free-energy barriers to a first reaction on metals were 26% off, mostly too low, which misses (rev-vdW-DF2 was 26% off, mostly too low, and misses). The 14 free-energy barriers to a layer's decomposition on metals were 51% off, mostly too high, which misses, and is no better than guessing one value for all (rev-vdW-DF2 was 50% off, and misses). The worst was four times too high, in a perfect layer that left its fragments no free site, and 3 more layers gave no value. The 10 chances that a precursor reacts at a collision were 4.2 decades off, too high in 8, which misses, and is no better than guessing one value for all (rev-vdW-DF2 was 4.0 decades off, too high in 8, and misses). About half of those references are our estimates from the dose that saturates a face, whereas the calculation is for its best site. The 12 chances that H₂ or CH₄ reacts at a collision with a metal were 1.6 decades off, too high in 12, which passes (rev-vdW-DF2 was 1.0 decades off, too high in 10, and passes). The 43 full layers' densities were 27% off, which misses. On metals the outcome was right for 42 of 43 molecules that react on heating, and 18 of 27 that leave whole, which misses. Another 5 of its slowest cases hadn't ended. No rate was checked for a precursor of Mo, Ru or Hf, on a native oxide, or for any precursor on a layer. These are calculated steps on ideal slabs, and no forecast of whether or where a film grows, even where the methods agree. A rule that we built on such steps called 22 of 50 published cases of selective deposition rightly (44%), where always saying “no selectivity” gets 25."], "members": [{"member": "BuSH [butanethiol]", "note": "BuSH → SBu* + H*, by S–H scission, opening one of the face's Si–Ge bonds. In r²SCAN+rVV10 that rate is 10^-7.1 s⁻¹.", "r²SCAN+rVV10": 2.09, "rev-vdW-DF2": 2.13, "optB88-vdW": 1.97, "HSE06-D3(BJ)": 2.06, "ωB97M-V": 2.19}, {"member": "SiMe₃(NMe₂) [(dimethylamino)trimethylsilane]", "note": "O–H* + SiMe₃(NMe₂) → O–SiMe₃* + HNMe₂. In r²SCAN+rVV10 that rate is 10^0.1 s⁻¹.", "r²SCAN+rVV10": 1.35, "rev-vdW-DF2": 1.37, "optB88-vdW": 1.19, "HSE06-D3(BJ)": 1.35, "ωB97M-V": 1.35}, {"member": "aniline", "note": "aniline → NHPh* + H*, by N–H scission, opening one of the face's Si–Ge bonds. A stretch of its way has no located saddle, and a higher one may lie there. No value is given, since a reaction is crossed far faster than any lasts, so that the rate would rest on what happens next."}], "agreement": {"margin": 0.05, "all methods": {"on_each_member's_sign": {"agree": 2, "disagree": 0}, "on_each_pair's_order": {"agree": 1, "disagree": 0}}, "rev-vdW-DF2 against r²SCAN+rVV10": {"on_each_member's_sign": {"agree": 2, "disagree": 0}, "on_each_pair's_order": {"agree": 1, "disagree": 0}, "mean_difference": 0.03, "mean_absolute_difference_as_percent_of_the_mean_size": 1.7, "mean_absolute_difference_in_changes_between_members_as_percent_of_their_mean_size": 2.7}, "optB88-vdW against r²SCAN+rVV10": {"on_each_member's_sign": {"agree": 2, "disagree": 0}, "on_each_pair's_order": {"agree": 1, "disagree": 0}, "mean_difference": -0.14, "mean_absolute_difference_as_percent_of_the_mean_size": 8.1, "mean_absolute_difference_in_changes_between_members_as_percent_of_their_mean_size": 5.4}, "HSE06-D3(BJ) against r²SCAN+rVV10": {"on_each_member's_sign": {"agree": 2, "disagree": 0}, "on_each_pair's_order": {"agree": 1, "disagree": 0}, "mean_difference": -0.015, "mean_absolute_difference_as_percent_of_the_mean_size": 0.9, "mean_absolute_difference_in_changes_between_members_as_percent_of_their_mean_size": 4.1}, "ωB97M-V against r²SCAN+rVV10": {"on_each_member's_sign": {"agree": 2, "disagree": 0}, "on_each_pair's_order": {"agree": 1, "disagree": 0}, "mean_difference": 0.05, "mean_absolute_difference_as_percent_of_the_mean_size": 2.9, "mean_absolute_difference_in_changes_between_members_as_percent_of_their_mean_size": 13.5}}}]}